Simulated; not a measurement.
{"material": "amorphous SiO₂/largely crystalline HfO₂ with an oxide layer of 50% Sc and 50% V", "family": "dipole layers between amorphous silica and largely crystalline hafnia", "design": {"dopant": "Sc", "codopant": "V", "share": 50}, "added_cations_1e14_per_cm2": {"Sc": 3.63, "V": 3.63}, "method": "Learned potentials made this structure. NEP89 quenched the two films, and PET-MAD relaxed them, and then, with every mass set to 25 u, melted the middle of the stack at 5000 K, held it at 3200 K for 4.5 ps, cooled it to 1400 K in 9 ps and then to 100 K, and relaxed it. r²SCAN at 500 eV (PAW, Γ point, dipole correction) then relaxed it for up to 12 steps, towards 0.12 eV/Å. Atoms tagged 0 stayed where the potentials put them, and those tagged 2 moved as one body. The undoped stacks' and crystalline oxides' values were calculated beforehand in the DFT code, with the same PAW files. A threshold shift is the vacuum step of a blank, which is the same stack with a layer of HfO₂, less this stack's.", "check_against_measurements": "This method missed its check: for six elements, differences between mean shifts were 0.32 V off, where 0.25 was allowed and predicting no change gives 0.44. That supports a large change's direction, and not its size. The other quantities are unchecked. Measured with Sc alone, in other stacks: −0.05 V for a whole film of its oxide, with fixed charge taken out (Adachi et al., ECS Transactions 11(4), 157, 2007). No measured shift was compared for V.", "limits": "There is no silicon channel, gate metal or fixed charge, and the layer was put at the interface by hand. The potentials have no explicit long-range electrostatics. PET-MAD's energies favour large dipoles more than r²SCAN's do, so it probably exaggerates differences between layers. The slab's free faces can set its gap. The melt's height is fixed by an assumed volume for each oxide, which the added thickness mostly repeats.", "note": "This is one small glass. Its step scatters from glass to glass by 0.6 to 1.2 V, depending on the layer, so only the mean of many is a prediction. A state's shares are as the DFT code divides it among the atoms, and another division would give other shares.", "zero_of_the_shifts": "The blank only adds HfO₂ to HfO₂, which should shift nothing, yet its vacuum step lies 0.26 ± 0.05 V from that of the stack with no layer, for an unknown cause. So the zero of these shifts is unsure by about that much, and those from the blank were mostly more negative than the measured ones. This layer's mean shift is negative from the blank and positive from the stack with no layer, so the calculation doesn't show which way it moves a threshold.", "threshold_shift_of_all_cells_V": {"mean": -0.174, "standard_error": 0.071, "cells": 126, "mean_from_the_stack_with_no_layer": 0.092}, "r2SCAN": {"vacuum_step_hafnia_less_silica_eV": -0.595, "slab_gap_eV": 2.31, "highest_filled_state_shares": {"O": 0.92, "Si": 0.0, "Hf": 0.04, "Sc": 0.03, "V": 0.02}, "lowest_empty_state_shares": {"O": 0.24, "Si": 0.0, "Hf": 0.03, "Sc": 0.01, "V": 0.72}, "threshold_shift_V": -0.289, "largest_force_left_eV_per_angstrom": 0.105, "dopants": {"Sc": {"effective_coordination_number": 4.69, "oxygen_bond_angstrom": 2.057, "share_of_its_oxygens_on_Si": 0.24, "share_of_its_oxygens_on_Hf": 0.47}, "V": {"effective_coordination_number": 3.86, "oxygen_bond_angstrom": 1.711, "share_of_its_oxygens_on_Si": 0.0, "share_of_its_oxygens_on_Hf": 0.6}}, "Si_O_Si_bridges": 46, "oxygens_on_one_Si": 4, "O_O_bonds": 0}, "structure_from_the_learned_potentials": {"cell_angstrom": [10.5, 10.5, 29.0], "elements": "O Si O O O O Si O O O Si O O Si O O Si Si Si O O Si O O O Si Si O Si O O O Si O O Si Si O O Si O Si O Si O O O O Si Si O O Si O O Si O O Si O O O O O O O Si O O O Si O O O Hf O O O O O Hf O O Hf O O Hf O O O Hf O O O Hf O O O Hf O Hf O O O O O O O O O O O Hf O O Hf Hf Hf O O Hf O O Hf Hf Hf Hf Hf Hf Hf O O O Hf Hf Hf O O O O O O Hf O Sc O O O V Sc Sc V V Sc O O V O O O O O O O O O O O", "tags": "010010001011001101110100101100110100100110001000000100100001011101101111112212221112112212212112212111222112122222112122222121222111111121111212111111111111111111111111", "positions_angstrom": [[7.891, 5.193, 6.227], [9.289, 1.789, 10.351], [6.822, 0.282, 7.956], [1.609, 0.13, 7.907], [2.108, 1.13, 10.048], [0.536, 1.276, 5.785], [8.693, 3.921, 6.891], [8.406, 7.182, 7.928], [2.872, 9.448, 12.924], [0.491, 7.145, 7.82], [9.016, 4.645, 10.002], [7.795, 1.798, 9.761], [2.058, 3.404, 5.277], [9.74, 7.282, 8.866], [9.849, 6.033, 9.935], [6.759, 8.854, 9.979], [4.563, 2.6, 8.165], [1.546, 8.469, 12.948], [2.831, 6.71, 11.12], [7.573, 4.93, 10.605], [5.439, 8.671, 7.66], [9.538, 9.353, 11.409], [3.94, 5.146, 5.138], [1.858, 6.798, 5.547], [3.789, 7.594, 10.061], [4.308, 0.776, 5.836], [6.102, 5.443, 10.976], [0.149, 9.225, 12.602], [6.03, 9.64, 8.81], [7.02, 7.79, 5.754], [5.514, 9.335, 12.383], [4.054, 1.006, 11.81], [7.302, 1.797, 8.222], [9.76, 8.604, 9.919], [4.41, 7.724, 5.392], [0.564, 7.515, 6.224], [6.639, 8.48, 11.569], [9.622, 7.086, 5.596], [4.414, 2.258, 5.088], [3.732, 0.995, 10.209], [9.451, 0.504, 11.301], [1.221, 1.483, 8.709], [6.127, 2.892, 8.263], [3.434, 6.524, 5.874], [9.92, 8.52, 16.675], [3.928, 3.719, 7.211], [5.436, 10.142, 5.479], [4.317, 1.161, 7.428], [8.194, 6.815, 6.347], [3.628, 3.622, 5.622], [8.135, 2.38, 6.938], [1.547, 7.534, 11.602], [0.884, 2.815, 6.206], [3.536, 6.479, 7.484], [10.176, 1.503, 9.04], [1.424, 10.497, 6.285], [8.848, 4.271, 8.451], [2.868, 0.084, 5.549], [5.616, 8.594, 6.043], [9.63, 3.332, 10.81], [0.703, 9.109, 5.966], [6.302, 6.901, 11.705], [0.82, 5.146, 13.723], [4.729, 10.378, 9.597], [10.112, 3.799, 6.117], [4.103, 2.499, 9.696], [3.855, 6.262, 9.068], [1.507, 2.741, 7.722], [2.639, 5.538, 9.949], [8.144, 8.817, 12.069], [4.276, 10.245, 12.915], [5.253, 5.529, 9.561], [1.09, 6.237, 18.302], [6.33, 10.301, 16.459], [10.06, 0.608, 22.383], [8.313, 9.992, 22.096], [10.021, 6.112, 20.303], [6.561, 9.67, 23.908], [8.311, 7.268, 21.904], [8.308, 2.019, 21.896], [4.966, 2.294, 19.789], [2.995, 8.67, 20.173], [4.731, 6.158, 18.064], [4.81, 8.523, 23.485], [6.509, 0.825, 20.245], [7.669, 8.356, 17.918], [1.309, 8.524, 23.488], [1.309, 4.746, 22.098], [10.094, 3.263, 15.309], [4.809, 9.993, 22.093], [8.309, 3.27, 23.482], [4.753, 1.017, 18.197], [8.31, 4.744, 22.096], [8.975, 3.098, 17.896], [8.13, 7.367, 19.792], [3.061, 1.977, 23.852], [3.064, 7.229, 23.861], [6.756, 4.77, 16.378], [6.56, 5.857, 22.387], [3.074, 0.912, 20.297], [1.261, 7.578, 19.822], [3.253, 3.412, 19.649], [4.807, 4.745, 22.097], [6.556, 7.229, 23.856], [6.559, 1.978, 23.85], [1.218, 3.698, 18.229], [6.65, 3.241, 19.481], [4.806, 7.27, 21.901], [3.013, 6.113, 20.091], [4.807, 2.019, 21.896], [10.056, 1.976, 23.855], [1.309, 9.994, 22.095], [3.059, 0.608, 22.381], [1.306, 7.272, 21.906], [6.538, 8.654, 20.05], [8.299, 2.105, 19.746], [8.311, 8.522, 23.487], [10.249, 10.161, 18.257], [3.058, 9.67, 23.908], [1.306, 2.021, 21.898], [4.808, 3.27, 23.482], [10.061, 9.669, 23.912], [10.057, 7.227, 23.864], [10.044, 4.784, 18.699], [10.059, 5.86, 22.39], [1.345, 2.253, 19.768], [1.308, 3.272, 23.484], [6.561, 0.607, 22.38], [3.058, 5.86, 22.389], [6.448, 10.04, 18.413], [9.977, 8.604, 19.603], [10.006, 3.39, 20.143], [8.568, 6.112, 18.142], [2.843, 4.957, 18.316], [4.866, 7.43, 19.785], [3.129, 10.086, 18.746], [6.559, 4.418, 23.91], [6.527, 6.162, 20.27], [1.47, 0.827, 18.313], [10.199, 0.848, 20.143], [4.696, 8.874, 18.304], [10.059, 4.417, 23.912], [2.838, 5.532, 14.249], [3.058, 4.418, 23.912], [6.552, 4.85, 14.126], [10.033, 6.01, 16.005], [5.617, 4.435, 12.165], [8.331, 0.495, 18.447], [8.557, 7.383, 16.739], [1.173, 7.365, 16.413], [4.552, 2.787, 13.022], [5.198, 5.187, 16.643], [9.176, 2.195, 16.381], [5.654, 1.404, 15.819], [1.655, 7.669, 14.372], [4.593, 0.703, 14.17], [9.973, 4.885, 14.66], [7.644, 7.238, 15.433], [2.527, 5.813, 16.282], [1.632, 8.802, 17.976], [4.29, 3.811, 17.072], [7.685, 1.925, 15.77], [4.858, 5.738, 14.971], [8.552, 5.004, 13.78], [3.508, 6.242, 12.492], [5.892, 3.048, 14.394], [10.051, 0.773, 16.467], [3.112, 3.663, 13.862]]}, "structure_after_r2SCAN": {"cell_angstrom": [10.5, 10.5, 29.0], "elements": "O Si O O O O Si O O O Si O O Si O O Si Si Si O O Si O O O Si Si O Si O O O Si O O Si Si O O Si O Si O Si O O O O Si Si O O Si O O Si O O Si O O O O O O O Si O O O Si O O O Hf O O O O O Hf O O Hf O O Hf O O O Hf O O O Hf O O O Hf O Hf O O O O O O O O O O O Hf O O Hf Hf Hf O O Hf O O Hf Hf Hf Hf Hf Hf Hf O O O Hf Hf Hf O O O O O O Hf O Sc O O O V Sc Sc V V Sc O O V O O O O O O O O O O O", "tags": "010010001011001101110100101100110100100110001000000100100001011101101111112212221112112212212112212111222112122222112122222121222111111121111212111111111111111111111111", "positions_angstrom": [[7.891, 5.193, 6.227], [9.287, 1.793, 10.347], [6.822, 0.282, 7.956], [1.609, 0.13, 7.907], [2.095, 1.127, 10.039], [0.536, 1.276, 5.785], [8.693, 3.921, 6.891], [8.406, 7.182, 7.928], [2.816, 9.349, 12.874], [0.491, 7.145, 7.82], [9.035, 4.646, 9.998], [7.792, 1.816, 9.757], [2.058, 3.404, 5.277], [9.74, 7.282, 8.866], [9.867, 6.033, 9.927], [6.754, 8.862, 9.98], [4.563, 2.6, 8.165], [1.485, 8.389, 12.832], [2.804, 6.722, 11.018], [7.585, 4.934, 10.562], [5.439, 8.671, 7.66], [9.49, 9.35, 11.384], [3.94, 5.146, 5.138], [1.858, 6.798, 5.547], [3.791, 7.596, 9.992], [4.308, 0.776, 5.836], [6.108, 5.434, 10.895], [0.114, 9.198, 12.549], [6.03, 9.64, 8.81], [7.02, 7.79, 5.754], [5.472, 9.283, 12.368], [4.019, 0.901, 11.745], [7.302, 1.797, 8.222], [9.719, 8.613, 9.892], [4.41, 7.724, 5.392], [0.564, 7.515, 6.224], [6.614, 8.457, 11.562], [9.622, 7.086, 5.596], [4.414, 2.258, 5.088], [3.71, 0.952, 10.162], [9.411, 0.497, 11.283], [1.221, 1.483, 8.709], [6.127, 2.892, 8.263], [3.434, 6.524, 5.874], [9.564, 8.116, 16.286], [3.928, 3.719, 7.211], [5.436, 10.142, 5.479], [4.317, 1.161, 7.428], [8.194, 6.815, 6.347], [3.628, 3.622, 5.622], [8.135, 2.38, 6.938], [1.496, 7.538, 11.432], [0.884, 2.815, 6.206], [3.536, 6.479, 7.484], [10.173, 1.501, 9.033], [1.424, 10.497, 6.285], [8.848, 4.271, 8.451], [2.868, 0.084, 5.549], [5.616, 8.594, 6.043], [9.645, 3.331, 10.799], [0.703, 9.109, 5.966], [6.29, 6.877, 11.654], [0.689, 4.988, 13.332], [4.708, 10.35, 9.548], [10.112, 3.799, 6.117], [4.108, 2.47, 9.699], [3.882, 6.25, 9.033], [1.507, 2.741, 7.722], [2.663, 5.516, 9.884], [8.113, 8.8, 12.065], [4.202, 10.167, 12.869], [5.293, 5.536, 9.466], [0.804, 5.876, 17.927], [6.179, 10.201, 16.099], [9.77, 0.241, 21.96], [8.023, 9.625, 21.673], [9.729, 5.737, 19.888], [6.271, 9.303, 23.484], [8.022, 6.901, 21.481], [8.018, 1.652, 21.473], [4.677, 1.946, 19.379], [2.713, 8.319, 19.741], [4.421, 5.813, 17.733], [4.52, 8.156, 23.062], [6.207, 0.479, 19.822], [7.232, 7.931, 17.393], [1.019, 8.157, 23.065], [1.019, 4.379, 21.675], [10.097, 2.904, 14.891], [4.52, 9.626, 21.67], [8.019, 2.903, 23.059], [4.457, 0.686, 17.791], [8.021, 4.376, 21.673], [8.739, 2.709, 17.422], [7.841, 7.016, 19.378], [2.771, 1.61, 23.429], [2.775, 6.862, 23.438], [6.568, 4.534, 16.236], [6.27, 5.49, 21.964], [2.795, 0.547, 19.874], [0.962, 7.224, 19.426], [2.957, 3.053, 19.287], [4.518, 4.378, 21.674], [6.267, 6.862, 23.432], [6.269, 1.611, 23.427], [0.946, 3.345, 17.84], [6.377, 2.865, 19.003], [4.516, 6.903, 21.478], [2.707, 5.759, 19.707], [4.518, 1.652, 21.473], [9.766, 1.609, 23.432], [1.019, 9.627, 21.672], [2.77, 0.241, 21.958], [1.017, 6.905, 21.483], [6.276, 8.308, 19.626], [8.017, 1.731, 19.322], [8.021, 8.155, 23.064], [9.969, 9.822, 17.863], [2.769, 9.303, 23.485], [1.016, 1.654, 21.475], [4.518, 2.903, 23.059], [9.772, 9.302, 23.488], [9.767, 6.86, 23.441], [9.768, 4.41, 18.282], [9.769, 5.493, 21.967], [1.068, 1.895, 19.36], [1.018, 2.905, 23.061], [6.272, 0.24, 21.957], [2.769, 5.493, 21.966], [6.144, 9.721, 17.977], [9.661, 8.231, 19.177], [9.701, 3.014, 19.717], [8.356, 5.802, 17.718], [2.561, 4.597, 17.96], [4.588, 7.113, 19.384], [2.838, 9.742, 18.317], [6.269, 4.051, 23.487], [6.249, 5.807, 19.84], [1.194, 0.491, 17.896], [9.936, 0.478, 19.728], [4.416, 8.541, 17.874], [9.769, 4.05, 23.489], [2.675, 5.36, 13.983], [2.768, 4.051, 23.489], [6.49, 4.867, 13.975], [9.803, 5.614, 15.621], [5.567, 4.417, 12.032], [8.063, 0.084, 18.093], [8.22, 6.998, 16.316], [0.868, 7.014, 16.1], [4.525, 2.745, 12.805], [4.974, 4.83, 16.373], [9.038, 1.867, 15.887], [5.49, 1.388, 15.641], [1.521, 7.481, 14.177], [4.439, 0.655, 14.097], [9.878, 4.53, 14.26], [7.405, 6.711, 14.91], [2.263, 5.47, 15.973], [1.307, 8.459, 17.588], [4.07, 3.417, 16.77], [7.589, 1.68, 15.175], [4.663, 5.56, 14.799], [8.438, 4.589, 13.42], [3.479, 6.284, 12.387], [5.699, 3.066, 14.283], [9.782, 0.373, 16.062], [2.973, 3.539, 13.476]]}, "run_times": ["melt and quench of 2 cells with the learned potential PET-MAD, 64 runs (168 atoms): 1,994 to 5,073 s each on 4 vCPUs (AMD EPYC, Intel Xeon).", "r²SCAN relaxation, 128 runs (168 atoms): 128 to 999 s each on 16 vCPUs (AMD EPYC, Intel Xeon).", "HSE06 single point, 4 runs (168 atoms): 721 to 1,553 s each on 16 vCPUs (AMD EPYC, Intel Xeon)."]}